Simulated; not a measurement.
{"formula": "La3Ir2Cu4", "space_group": "C2/m", "property": "plasma frequency and Fermi velocity", "method": {"name": "r²SCAN", "program": "The DFT code and BoltzTraP2 26.3.1", "known_error": "In our tests on 28 metals, its plasma frequencies missed the measured ones by 13% in the median and were mostly too high, most of all in the magnets Fe and FeSn, at 1.7 and 2.6 times the measured."}, "notes": ["BoltzTraP2 interpolated the bands from 2684 irreducible k-points. The sums over the Fermi surface are at 300 K, without spin–orbit coupling. The plasma frequency is Drude's, unscreened. All electrons are taken to have one mean free path λ, which isn't calculated. Correlations that make electrons heavier are left out."], "structure": {"cell": {"a": 11.066, "b": 4.217, "c": 8.417, "beta": 106.85}, "sites": [["La", "2a", 0, 0, 0], ["La", "4i", 0.3222, 0, 0.3466], ["Ir", "4i", 0.3894, 0, 0.7272], ["Cu", "4i", 0.0399, 0, 0.3813], ["Cu", "4i", 0.2753, 0, 0.9445]], "relaxed_in": "r²SCAN", "starting_structure": "a calculated one from the Alexandria database"}, "values": {"plasma_frequency_eV": 2.7, "rms_fermi_velocity_1e5_m_per_s": 3.48, "resistivity_times_mean_free_path_1e-16_ohm_m2": 24.7, "lowest_plasma_frequency_eV": 2.01, "highest_plasma_frequency_eV": 3.13, "resistivity_times_mean_free_path_along_best_axis_1e-16_ohm_m2": 18.7, "resistivity_times_mean_free_path_along_worst_axis_1e-16_ohm_m2": 43.0}, "ground_state": {"method": "r²SCAN", "program": "dft", "energy_above_hull_meV_per_atom": 44, "magnetic_order": "none"}, "notes_on_the_results": {"notes": ["The plasma frequency is 3.13 eV at 16° from a, 2.83 along b and 2.01 at 16° from the normal to the ab plane, with a root mean square of 2.70. On their own k-mesh, these sums have 0.48 states per eV and atom at the Fermi level.", "The resistivity times λ is 18.7 × 10⁻¹⁶ Ω m² at 18° from a, 22.4 along b and 43.0 at 18° from the normal to the ab plane, with a harmonic mean of 24.7."]}, "run_times": {"this_property": ["r²SCAN single point with band energies, 9 runs (9 atoms, 240 k-points): from 18 s (bands at 134 k-points) to 33 s (bands at 894 k-points) on 16 vCPUs (AMD EPYC), summing to 3.7 min.", "BoltzTraP2, band interpolation and Boltzmann transport, 4 runs (9 atoms, 6 bands): from 4 s (134 irreducible k-points) to 54 s (2,684 irreducible k-points) on 4 vCPUs (AMD EPYC), summing to 71 s.", "Together these used 64 vCPU-minutes."]}}